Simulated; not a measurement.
{"formula": "Li2Se", "space_group": "Fm-3m", "property": "relaxed structure and ground state", "method": {"name": "LDA", "program": "dft", "in_general": "The crystal is relaxed with density functional theory in a plane-wave PAW code, using LDA, the local density approximation, with spin. DFT starts from a learned potential's guess (PET-MAD or PET-OMat) where that lies near the starting structure, and from the starting structure too where the guess goes far. A few collinear magnetic orders are tried wherever a moment survives, and the relaxation keeps the starting symmetry unless such an order lowers it. All this is at 0 K, for perfectly ordered crystals, without zero-point energy, spin–orbit coupling, a Hubbard U or long-range dispersion forces.", "caveats": ["Its PAW files were made for PBE, and in tests two programs' LDA formation energies typically differed by 0.01 eV per atom, and by 0.02 in oxides."]}, "structure": {"cell": {"a": 5.848}, "sites": [["Li", "8c", 0.25, 0.25, 0.25], ["Se", "4a", 0, 0, 0]], "relaxed_in": "LDA", "starting_structure": "a measured one from the Crystallography Open Database", "before_relaxation": {"space_group": "Fm-3m", "cell": {"a": 6.005}, "sites": [["Li", "8c", 0.25, 0.25, 0.25], ["Se", "4a", 0, 0, 0]]}}, "values": {"volume_Å3_per_atom": 16.67, "density_g_per_cm3": 3.08, "formation_energy_eV_per_atom": -1.309, "band_gap_eV": 2.74, "least_direct_gap_eV": 3.53, "magnetic_order": "none"}, "measured": ["Measured at an unlisted temperature: a = 6.005 Å (Zintl et al., Zeitschrift für Elektrochemie und angewandte physikalische Chemie 40, 588, 1934; COD 1011373). Cells that old were often given in kX units, and so may be 0.2% too short. The relaxed volume is 7.6% smaller."], "notes_on_the_results": {"notes": ["Relaxed Li₂Se: space group Fm-3m, 3 atoms in the primitive cell, 16.67 Å³ per atom, 3.08 g/cm³", "Neighbours: Li has 4 Se at 2.53 Å [LiSe₄ tetrahedron]. Se has 8 Li at 2.53 Å [SeLi₈ cube]. The shortest Li–Li distance is 2.92 Å.", "Formation energy: −1.309 eV per atom, from bcc Li (space group Im-3m) and trigonal Se (space group P3_121).", "Magnetism: no moments survive from a start with parallel spins.", "Band gap (LDA): 2.74 eV, indirect, from Γ to X. The least direct gap is 3.53 eV, at Γ."]}, "run_times": {"this_calculation": ["LDA single point, 2 runs (3 atoms): 4 s (6×6×6 k-mesh, spin-polarised) and 4 s (9×9×9 k-mesh) on 4 vCPUs (Intel Xeon).", "LDA relaxation (3 atoms, 6×6×6 k-mesh, 5 steps): 4 s on 4 vCPUs (Intel Xeon).", "LDA single point with band energies, 2 runs (3 atoms, 6×6×6 k-mesh): 4 s (bands at 6 k-points) and 7 s (bands at 46 k-points) on 4 vCPUs (Intel Xeon).", "Together these used 92 vCPU-seconds."]}}